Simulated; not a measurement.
{"material": "amorphous SiO₂/largely crystalline HfO₂ with an oxide layer of 75% Ag and 25% Ti", "family": "dipole layers between amorphous silica and largely crystalline hafnia", "design": {"dopant": "Ag", "codopant": "Ti", "share": 25}, "added_cations_1e14_per_cm2": {"Ag": 5.44, "Ti": 1.81}, "method": "Learned potentials made this structure. NEP89 quenched the two films, and PET-MAD relaxed them, and then, with every mass set to 25 u, melted the middle of the stack at 5000 K, held it at 3200 K for 4.5 ps, cooled it to 1400 K in 9 ps and then to 100 K, and relaxed it. r²SCAN at 500 eV (PAW, Γ point, dipole correction) then relaxed it for up to 12 steps, towards 0.12 eV/Å. Atoms tagged 0 stayed where the potentials put them, and those tagged 2 moved as one body. The undoped stacks' and crystalline oxides' values were calculated beforehand in the DFT code, with the same PAW files. A threshold shift is the vacuum step of a blank, which is the same stack with a layer of HfO₂, less this stack's.", "check_against_measurements": "This method missed its check: for six elements, differences between mean shifts were 0.32 V off, where 0.25 was allowed and predicting no change gives 0.44. That supports a large change's direction, and not its size. The other quantities are unchecked. No measured shift was compared for Ag. Measured with Ti alone, in other stacks: about +0.25 V for 1 nm of its oxide (Maeng et al., Applied Physics Letters 96, 082905, 2010).", "limits": "There is no silicon channel, gate metal or fixed charge, and the layer was put at the interface by hand. The potentials have no explicit long-range electrostatics. PET-MAD's energies favour large dipoles more than r²SCAN's do, so it probably exaggerates differences between layers. The slab's free faces can set its gap. The melt's height is fixed by an assumed volume for each oxide, which the added thickness mostly repeats.", "note": "This is one small glass. Its step scatters from glass to glass by 0.6 to 1.2 V, depending on the layer, so only the mean of many is a prediction. A state's shares are as the DFT code divides it among the atoms, and another division would give other shares.", "zero_of_the_shifts": "The blank only adds HfO₂ to HfO₂, which should shift nothing, yet its vacuum step lies 0.26 ± 0.05 V from that of the stack with no layer, for an unknown cause. So the zero of these shifts is unsure by about that much, and those from the blank were mostly more negative than the measured ones.", "threshold_shift_of_all_cells_V": {"mean": -0.882, "standard_error": 0.079, "cells": 122, "mean_from_the_stack_with_no_layer": -0.603}, "r2SCAN": {"vacuum_step_hafnia_less_silica_eV": 0.402, "slab_gap_eV": 2.088, "highest_filled_state_shares": {"Si": 0.01, "O": 0.51, "Hf": 0.03, "Ti": 0.0, "Ag": 0.46}, "lowest_empty_state_shares": {"Si": 0.07, "O": 0.44, "Hf": 0.0, "Ti": 0.02, "Ag": 0.47}, "threshold_shift_V": -2.319, "largest_force_left_eV_per_angstrom": 0.087, "dopants": {"Ag": {"effective_coordination_number": 3.5, "oxygen_bond_angstrom": 2.365, "share_of_its_oxygens_on_Si": 0.75, "share_of_its_oxygens_on_Hf": 0.4}, "Ti": {"effective_coordination_number": 4.45, "oxygen_bond_angstrom": 1.852, "share_of_its_oxygens_on_Si": 0.67, "share_of_its_oxygens_on_Hf": 0.33}}, "Si_O_Si_bridges": 42, "oxygens_on_one_Si": 13, "O_O_bonds": 0}, "structure_from_the_learned_potentials": {"cell_angstrom": [10.5, 10.5, 28.0], "elements": "Si Si O O Si O Si O O O O O Si O O O Si O O O O Si O O Si O O O O O Si O O O O O O Si O O Si O O O Si O O O O O O Si O Si O O O Si O Si Si O Si Si Si Si Si O Si O Si O O O O Hf O Hf O O Hf O O Hf Hf Hf O Hf Hf O Hf O O O O O O O O Hf Hf O O O Hf Hf O Hf O O O O O Hf O O Hf Hf O O O Hf O O O O O Hf O O O Hf Hf O O O O Hf Hf Hf O O O O O O Ti O Ag O O Ag Ti Ag O Ag Ag O Ag", "tags": "111011001010100101001111001110011000111011100111001000000111101000000110222122221111121121111222212122212212221121122211112111211122212211212121111111111111111", "positions_angstrom": [[9.991, 8.639, 10.907], [9.38, 3.723, 11.243], [9.601, 7.723, 9.643], [8.092, 8.083, 7.482], [0.148, 2.586, 8.784], [2.101, 0.813, 15.311], [3.524, 4.917, 7.507], [3.116, 3.634, 6.563], [9.028, 9.986, 10.953], [4.098, 6.416, 5.015], [3.011, 1.34, 10.315], [0.769, 2.7, 5.586], [2.514, 9.112, 11.493], [2.774, 8.664, 5.985], [2.64, 6.227, 7.148], [7.628, 1.453, 9.467], [5.498, 5.743, 5.648], [10.496, 3.66, 10.01], [1.29, 6.825, 5.06], [4.812, 10.078, 5.579], [5.184, 0.622, 11.018], [4.343, 4.651, 10.318], [7.198, 6.913, 10.798], [9.795, 4.649, 12.485], [6.309, 0.128, 5.774], [5.06, 5.32, 7.154], [3.07, 7.866, 12.348], [3.644, 5.666, 11.343], [3.318, 4.569, 9.054], [6.863, 2.955, 7.217], [2.055, 2.389, 6.542], [5.035, 1.655, 8.77], [1.538, 5.911, 13.087], [10.346, 6.828, 7.401], [1.585, 2.335, 8.1], [8.13, 5.674, 8.495], [1.11, 8.902, 10.628], [4.134, 1.837, 11.439], [3.655, 9.312, 10.293], [6.619, 6.899, 5.591], [8.928, 1.02, 10.354], [10.196, 1.137, 9.358], [8.529, 6.574, 14.222], [3.594, 10.123, 8.014], [2.75, 7.057, 5.754], [7.972, 4.302, 10.683], [5.72, 5.163, 9.667], [4.651, 9.955, 14.152], [6.418, 1.572, 5.014], [9.166, 7.465, 5.16], [4.679, 3.303, 11.089], [3.431, 10.082, 6.408], [10.021, 4.987, 5.649], [7.791, 7.989, 5.874], [2.642, 0.963, 6.044], [6.151, 4.342, 5.04], [6.517, 0.387, 7.359], [3.048, 6.277, 12.735], [9.906, 7.782, 12.254], [4.1, 0.402, 9.473], [4.26, 5.777, 15.553], [9.66, 3.036, 7.569], [7.266, 5.544, 9.939], [9.029, 7.041, 8.321], [10.364, 6.546, 5.79], [6.956, 3.012, 5.584], [6.589, 1.735, 8.244], [8.534, 3.008, 5.187], [9.867, 3.431, 5.995], [3.705, 1.924, 12.983], [5.878, 9.927, 15.221], [7.341, 9.453, 5.321], [5.951, 7.309, 22.98], [8.343, 9.058, 20.972], [3.143, 0.308, 22.927], [8.565, 5.594, 18.548], [5.622, 2.058, 21.169], [9.76, 0.305, 21.458], [5.95, 0.309, 22.98], [3.094, 9.059, 20.97], [8.696, 9.117, 18.76], [4.423, 7.708, 19.079], [1.926, 0.452, 18.414], [3.16, 2.058, 18.815], [8.891, 2.01, 18.496], [7.094, 9.058, 22.557], [5.325, 9.361, 16.66], [5.787, 3.739, 17.815], [4.509, 7.308, 21.453], [6.699, 9.157, 18.802], [0.738, 0.131, 16.615], [4.917, 4.417, 16.123], [9.752, 4.011, 19.354], [5.622, 5.558, 21.168], [3.093, 2.059, 20.971], [0.701, 0.305, 22.983], [3.093, 5.562, 20.971], [4.581, 1.998, 17.425], [8.391, 3.809, 22.932], [1.289, 7.219, 16.736], [1.846, 5.555, 22.558], [5.95, 3.809, 22.981], [0.371, 9.057, 21.17], [4.54, 3.702, 19.358], [7.096, 5.558, 22.558], [1.846, 2.056, 22.558], [1.81, 7.199, 18.808], [7.095, 2.057, 22.558], [0.701, 3.806, 22.986], [3.142, 3.808, 22.926], [0.207, 7.294, 15.003], [9.432, 7.256, 19.42], [8.343, 2.059, 20.973], [6.028, 0.471, 17.848], [5.323, 6.925, 15.934], [3.143, 7.309, 22.929], [9.758, 7.306, 21.458], [4.51, 3.809, 21.454], [8.09, 0.258, 17.542], [7.132, 9.073, 14.582], [1.978, 3.643, 18.593], [1.17, 5.272, 19.143], [0.371, 5.556, 21.171], [0.01, 5.733, 17.556], [2.179, 10.233, 12.576], [9.899, 10.089, 15.072], [0.37, 2.056, 21.173], [2.932, 9.058, 18.821], [7.983, 3.903, 17.362], [6.852, 2.152, 18.657], [0.702, 7.306, 22.983], [1.847, 9.055, 22.557], [9.759, 3.806, 21.459], [8.011, 7.552, 17.181], [8.392, 7.308, 22.932], [8.392, 0.307, 22.93], [10.228, 1.805, 17.032], [5.918, 7.564, 17.735], [4.51, 0.31, 21.455], [8.99, 8.382, 15.475], [5.621, 9.059, 21.167], [4.376, 0.174, 19.282], [8.343, 5.56, 20.973], [2.777, 6.06, 16.153], [10.219, 8.829, 17.235], [4.13, 5.889, 13.886], [10.202, 6.322, 13.323], [9.075, 2.12, 11.557], [6.581, 9.918, 12.356], [6.329, 0.904, 15.699], [2.314, 8.94, 16.877], [8.502, 1.438, 15.327], [3.132, 0.48, 13.939], [5.405, 8.016, 10.59], [9.674, 0.32, 19.406], [1.988, 7.92, 8.695], [8.145, 4.979, 15.553], [6.517, 5.708, 18.454], [6.562, 7.024, 13.109]]}, "structure_after_r2SCAN": {"cell_angstrom": [10.5, 10.5, 28.0], "elements": "Si Si O O Si O Si O O O O O Si O O O Si O O O O Si O O Si O O O O O Si O O O O O O Si O O Si O O O Si O O O O O O Si O Si O O O Si O Si Si O Si Si Si Si Si O Si O Si O O O O Hf O Hf O O Hf O O Hf Hf Hf O Hf Hf O Hf O O O O O O O O Hf Hf O O O Hf Hf O Hf O O O O O Hf O O Hf Hf O O O Hf O O O O O Hf O O O Hf Hf O O O O Hf Hf Hf O O O O O O Ti O Ag O O Ag Ti Ag O Ag Ag O Ag", "tags": "111011001010100101001111001110011000111011100111001000000111101000000110222122221111121121111222212122212212221121122211112111211122212211212121111111111111111", "positions_angstrom": [[9.981, 8.62, 10.91], [9.376, 3.648, 11.251], [9.612, 7.719, 9.629], [8.092, 8.083, 7.482], [0.145, 2.564, 8.782], [2.188, 0.767, 15.315], [3.524, 4.917, 7.507], [3.116, 3.634, 6.563], [8.997, 9.95, 10.906], [4.098, 6.416, 5.015], [2.992, 1.385, 10.303], [0.769, 2.7, 5.586], [2.486, 9.136, 11.504], [2.774, 8.664, 5.985], [2.64, 6.227, 7.148], [7.622, 1.428, 9.453], [5.498, 5.743, 5.648], [10.501, 3.608, 10.022], [1.29, 6.825, 5.06], [4.812, 10.078, 5.579], [5.158, 0.664, 10.995], [4.367, 4.661, 10.27], [7.171, 6.87, 10.78], [9.784, 4.489, 12.535], [6.309, 0.128, 5.774], [5.06, 5.32, 7.154], [3.023, 7.886, 12.361], [3.737, 5.842, 11.157], [3.316, 4.537, 9.034], [6.863, 2.955, 7.217], [2.055, 2.389, 6.542], [5.029, 1.663, 8.748], [1.514, 5.834, 12.769], [10.346, 6.828, 7.401], [1.585, 2.335, 8.1], [8.13, 5.674, 8.495], [1.087, 8.921, 10.635], [4.099, 1.864, 11.451], [3.627, 9.349, 10.305], [6.619, 6.899, 5.591], [8.926, 0.98, 10.322], [10.183, 1.101, 9.311], [8.504, 6.467, 14.062], [3.594, 10.123, 8.014], [2.75, 7.057, 5.754], [8.002, 4.276, 10.672], [5.771, 5.034, 9.6], [4.668, 9.844, 13.949], [6.418, 1.572, 5.014], [9.166, 7.465, 5.16], [4.592, 3.357, 11.14], [3.431, 10.082, 6.408], [10.021, 4.987, 5.649], [7.791, 7.989, 5.874], [2.642, 0.963, 6.044], [6.151, 4.342, 5.04], [6.517, 0.387, 7.359], [3.026, 6.268, 12.576], [9.86, 7.766, 12.237], [4.087, 0.429, 9.491], [4.241, 5.604, 15.36], [9.66, 3.036, 7.569], [7.277, 5.509, 9.932], [9.029, 7.041, 8.321], [10.364, 6.546, 5.79], [6.956, 3.012, 5.584], [6.589, 1.735, 8.244], [8.534, 3.008, 5.187], [9.867, 3.431, 5.995], [3.722, 1.924, 13.004], [5.909, 9.808, 15.004], [7.341, 9.453, 5.321], [5.976, 7.105, 22.754], [8.369, 8.854, 20.747], [3.169, 0.104, 22.702], [8.603, 5.382, 18.352], [5.647, 1.854, 20.943], [9.786, 0.1, 21.232], [5.976, 0.105, 22.755], [3.119, 8.855, 20.745], [8.704, 8.926, 18.55], [4.456, 7.515, 18.82], [1.943, 0.265, 18.263], [3.198, 1.872, 18.598], [8.915, 1.83, 18.306], [7.12, 8.854, 22.332], [5.381, 9.193, 16.423], [5.816, 3.557, 17.575], [4.534, 7.104, 21.228], [6.712, 8.969, 18.591], [0.752, -0.017, 16.485], [4.901, 4.238, 15.898], [9.774, 3.798, 19.131], [5.647, 5.354, 20.942], [3.118, 1.855, 20.745], [0.727, 0.101, 22.758], [3.118, 5.357, 20.746], [4.61, 1.811, 17.196], [8.417, 3.605, 22.706], [1.294, 7.065, 16.578], [1.872, 5.351, 22.333], [5.976, 3.605, 22.756], [0.397, 8.853, 20.945], [4.59, 3.508, 19.126], [7.121, 5.353, 22.333], [1.872, 1.852, 22.333], [1.842, 7.019, 18.616], [7.121, 1.853, 22.333], [0.726, 3.602, 22.761], [3.167, 3.604, 22.701], [0.226, 7.131, 14.827], [9.44, 7.062, 19.188], [8.368, 1.855, 20.748], [6.062, 0.293, 17.637], [5.33, 6.752, 15.681], [3.168, 7.104, 22.704], [9.784, 7.102, 21.233], [4.535, 3.605, 21.228], [8.113, 0.055, 17.298], [7.169, 8.975, 14.348], [2.027, 3.464, 18.375], [1.221, 5.08, 18.946], [0.396, 5.352, 20.946], [0.047, 5.548, 17.364], [2.158, 10.279, 12.558], [9.974, 9.954, 14.886], [0.396, 1.852, 20.948], [2.97, 8.882, 18.617], [8.019, 3.714, 17.128], [6.881, 1.975, 18.427], [0.728, 7.102, 22.758], [1.873, 8.851, 22.332], [9.784, 3.602, 21.234], [8.024, 7.431, 16.934], [8.417, 7.104, 22.707], [8.418, 0.103, 22.705], [10.251, 1.655, 16.856], [5.958, 7.386, 17.497], [4.536, 0.106, 21.23], [9.011, 8.272, 15.277], [5.647, 8.855, 20.942], [4.414, -0.008, 19.054], [8.368, 5.356, 20.748], [2.773, 5.9, 15.972], [10.252, 8.652, 17.033], [4.077, 5.746, 13.696], [10.188, 6.223, 13.225], [9.06, 2.05, 11.538], [6.657, 9.947, 12.221], [6.353, 0.784, 15.471], [2.341, 8.772, 16.676], [8.541, 1.334, 15.087], [3.177, 0.446, 13.918], [5.392, 8.004, 10.634], [9.699, 0.12, 19.174], [2.01, 7.98, 8.701], [8.234, 4.786, 15.328], [6.558, 5.531, 18.198], [6.367, 6.873, 13.213]]}, "run_times": ["melt and quench of 2 cells with the learned potential PET-MAD, 64 runs (159 atoms): 2,038 to 5,096 s each on 4 vCPUs (AMD EPYC, Intel Xeon).", "r²SCAN relaxation, 122 runs (159 atoms): 91 to 1,051 s each on 16 vCPUs (AMD EPYC, Intel Xeon).", "HSE06 single point, 4 runs (159 atoms): 439 to 852 s each on 16 vCPUs (AMD EPYC, Intel Xeon)."]}